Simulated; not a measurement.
{"formula": "Sr2CaF7", "space_group": "C2/m", "property": "refractive index and optical absorption", "method": {"name": "r²SCAN by independent particles, moved to HSE06's gap, without excitons, local fields, phonons or spin–orbit coupling", "program": "dft", "known_error": "We have no test on magnets, and in our tests on 54 other crystals with direct gaps over 1.2 eV, it missed the refractive index measured below the gap by 3% on average."}, "notes": ["The onsets share the error of HSE06's gap. We have no test on such magnets, and in our tests on 44 magnetic insulators of 3d metals HSE06 missed the measured gap by 0.7 eV on average.", "Coordinates of k are in the reciprocal axes of the conventional cell.", "The remaining notes are on the crystal's structure and ground state.", "Where the moments lie on non-metals, the gap in r²SCAN can be far narrower than a hybrid functional's.", "r²SCAN can choose the wrong magnetic order, or give one to a crystal that really has none."], "caution": "Some of these results are doubtful; see the notes after them.", "structure": {"cell": {"a": 7.019, "b": 4.021, "c": 9.998, "beta": 92.13}, "sites": [["Sr", "4i", 0.3182, 0, 0.6769], ["Ca", "2a", 0, 0, 0], ["F", "2c", 0, 0, 0.5], ["F", "4i", 0.0111, 0, 0.2298], ["F", "4i", 0.3297, 0, 0.927], ["F", "4i", 0.3533, 0, 0.4076]], "relaxed_in": "r²SCAN", "starting_structure": "a calculated one from the Alexandria database"}, "values": {"refractive_index_at_long_wavelengths": 1.81, "electronic_permittivity": 3.29, "refractive_index_at_589_nm": 1.71, "refractive_index_at_589_nm_by_polarisation": {"at 34° from c": 1.3, "at 36° from a": 1.73, "along b": 2.02}, "birefringence_at_long_wavelengths": 0.515, "birefringence_at_589_nm": 0.711, "abbe_number": null, "onset_of_direct_absorption_at_1_per_μm_eV": 1.6, "onset_above_band_gap_eV": 0.04, "onset_of_direct_absorption_at_10_per_μm_eV": 1.61, "direct_absorption_at_589_nm_per_μm": 4.0, "efficiency_of_an_ideal_solar_cell_0.5_μm_thick_by_direct_absorption_percent": 29.6}, "ground_state": {"method": "r²SCAN", "program": "dft", "energy_above_hull_meV_per_atom": 65, "magnetic_order": "ferromagnetic", "kind_of_order_is_decided_in_this_method": false}, "notes_on_the_results": {"notes": ["Every transition is moved up by 1.36 eV, which makes the least direct gap 1.60 eV, as in HSE06. The band gap in HSE06 is 1.56 eV, and without phonons nothing is absorbed between the two.", "The transition across r²SCAN's least direct gap, at the zone-boundary point k = (0.5, 0.5, 0), is forbidden or nearly so: its Kane energy 2|p|²/m is under 0.01 eV. No transition at that point up to 3.0 eV higher has a mean Kane energy of 1 eV. But absorption is strong just above that gap, so the transition across the least direct gap doesn't describe the edge.", "The polarisations' onsets lie close together: their spread, from where one reaches 1 per μm to where all do, is 0.02 eV.", "Up to 9 eV, the mean ε₂, smoothed by 0.1 eV, has peaks of 2.9 at 1.8 eV and 3.1 at 2.8 eV.", "Light of 589 nm lies above the direct gap, so the index there is the real part of a complex one, which we haven't tested and which can change fast with the wavelength. The mean index rises by 0.1700 from 656 to 486 nm, for an Abbe number of 4.2, which doesn't count, since the crystal absorbs at or near those wavelengths.", "Sunlight (AM1.5G) offers 26.8 mA/cm² above the band gap of 1.56 eV, of which a film 500 nm thick on a mirror, with no reflection at its front, absorbs 25.5. With only the radiative loss of a perfect absorber with that gap, a film's efficiency would be 29.6%. That is as uncertain as the absorption near the edge.", "The shift exceeds the gap that it corrects, so the strength of the absorption near the edge is uncertain. Where that absorption is strong, the index is uncertain too, even at long wavelengths. In a magnet one shift for all transitions is crude, and those within an ion's own shell, which colour many such crystals, are missing.", "The remaining notes are on the crystal's structure and ground state.", "The crystal's relaxation began in space group R-3m with 10 atoms in the primitive cell, and didn't keep that symmetry.", "The magnetic order is undecided, since the lowest states are too close to rank with confidence."]}, "run_times": {"this_property": ["HSE06 single point with band energies (10 atoms, 50 k-points, bands at 8 k-points, spin-polarised): 20 s on 16 vCPUs (AMD EPYC).", "r²SCAN single point with independent-particle optics (10 atoms, 243 k-points, 86 bands, k·p interpolation between the k-points, spin-polarised): 27 s on 16 vCPUs (AMD EPYC).", "r²SCAN single point with independent-particle optics (10 atoms, 243 k-points, 1 k-point for the optics, 28 empty bands, spin-polarised): 17 s on 16 vCPUs (AMD EPYC).", "Together these used 17 vCPU-minutes."]}}